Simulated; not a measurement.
{"formula": "RbCoMoCl6", "space_group": "C2", "property": "Bader charges", "method": {"name": "r²SCAN+U+rVV10 (U = 2.3 eV on Co and 2.7 eV on Mo), with Bader's analysis of the density", "program": "our DFT code", "known_error": "In our tests on over 100 crystals, our DFT code's and VASP's mean charges of an element differed by 0.01 e in the median, and by about 0.3 e at most, in perchlorates, where our DFT code's match a calculation with all the electrons."}, "notes": ["A Bader charge is not an oxidation state: in a salt it's usually smaller, and in an alloy it also counts how the atoms share the space.", "Our own script averages the atoms' charges, and gives any maximum of the density on a bond between two like atoms of a non-metal or metalloid to those atoms.", "The remaining notes are on the crystal's structure and ground state.", "The crystal's structure is within 0.1 Å of space group P312.", "r²SCAN+U+rVV10 can choose the wrong magnetic order, or give one to a crystal that really has none.", "With a U, an order of the d orbitals can distort a crystal far more than it really does."], "caution": "The crystal's structure or ground state is in some doubt; see the notes after the results.", "values": {"mean_charges_e": {"Rb": 0.89, "Co": 1.28, "Mo": 1.76, "Cl": -0.66}, "mean_basin_volumes_Å3": {"Rb": 28.3, "Co": 10.5, "Mo": 14.0, "Cl": 30.1}}, "structure": {"cell": {"a": 6.314, "b": 11.01, "c": 7.334, "beta": 90.04}, "sites": [["Rb", "2a", 0, 0, 0], ["Co", "2b", 0, 0.667, 0.5], ["Mo", "2b", 0, 0.3339, 0.5], ["Cl", "4c", 0.1334, 0.5015, 0.6922], ["Cl", "4c", 0.1778, 0.819, 0.6897], ["Cl", "4c", 0.1817, 0.1809, 0.691]], "relaxed_in": "r²SCAN+U+rVV10 (U = 2.3 eV on Co and 2.7 eV on Mo)", "starting_structure": "a calculated one from the Alexandria database"}, "ground_state": {"method": "r²SCAN+U+rVV10", "program": "our DFT code", "energy_above_hull_meV_per_atom": 24, "magnetic_order": "ferrimagnetic"}, "notes_on_the_results": {"notes": ["The basins leave out 8% of the cell, where the density is under 0.001 electrons per bohr³.", "The remaining notes are on the crystal's structure and ground state.", "The crystal's relaxation began in space group P312 with 9 atoms in the primitive cell, and didn't keep that symmetry.", "The gap in r²SCAN+U+rVV10 may be too narrow, but a U on Mo or W can also open a gap in a crystal that is really a metal."]}, "run_times": {"this_property": ["Our DFT code, r²SCAN+U+rVV10 single point with Bader charges (9 atoms, 160 k-points, spin-polarised): 63 s on 16 vCPUs (Intel Xeon)."]}}